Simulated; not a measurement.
{"title": "Selective deposition: MoOF₄ [tetrafluorooxomolybdenum] on a layer of the inhibitor aniline on bare Mo(110)", "layer": {"each_molecule_binds_by": "aniline → C₆H₆N* + ½ H₂", "molecules_in_the_full_cell": 4, "molecules_per_nm2": 2.6, "note": "The layer is taken as given here, whether or not it would form and last at a process's temperature."}, "notation": "A star marks what is bound to the surface, and an inhibitor's group is written as its formula in square brackets.", "series": [{"series": "Selective deposition: MoOF₄ [tetrafluorooxomolybdenum] on a layer of aniline on each surface", "what_changes": "the surface"}, {"series": "Selective deposition: each precursor on a layer of aniline on bare Mo(110)", "what_changes": "the precursor"}, {"series": "Selective deposition: MoOF₄ [tetrafluorooxomolybdenum] on a layer of each inhibitor on bare Mo(110)", "what_changes": "the inhibitor"}], "method": {"slab": "The slab was cut from the bulk crystal, with 4 atomic layers. The lowest 2 are held at the bulk's places. Its pattern was then repeated in a wider cell. Learned potentials proposed the layer's packing. For this record DFT relaxed all but the 44 held atoms of the slab's 140 (Mo₈₈C₂₄H₂₄N₄), in a periodic cell of 12.96 by 13.34 Å at 117° (1.54 nm²) that is 25 Å high. Those atoms and that height are the full layer's.", "dft": "Plane-wave PAW DFT, with a cutoff of 570 eV (around which the plane waves fade out), a 2×2 mesh of k-points shifted from Γ by 0.5 and 0.5 of a step, Gaussian smearing of 0.2 eV and a dipole correction. Each gas is one molecule in a box, at the same cutoff. Structures were converged on r²SCAN+rVV10's own forces, to 0.05 eV/Å, or at worst 0.1, unless a doubt says otherwise, by our optimiser, in which a learned potential only chooses the next point. Each energy is then a single point with a search for lower electronic states, magnetic ones included. The values in optB88-vdW and rev-vdW-DF2 are such single points on r²SCAN+rVV10's structures, and not those methods' own minima or saddles.", "search": "The structures were proposed by the potential PET-MAD (PET-MAD-S 1.6, learned from r²SCAN without spin), with D3(BJ) added. For binding, the whole precursor was dropped on the layer from up to 32 starts, and the lowest were briefly annealed with the layer. A reaction's own start counts as bound too, unless the potential's way in to it has a hump that would hinder it. A lower start behind such a hump is noted, or listed as a reaction if it binds by over 1.8 eV. Each search's energies count from the lowest, in DFT, of a few forms of the layer alone, among them any lower one that it had itself made. These reactions were searched, unless a note says otherwise: the sort that is fastest on the clean face and up to two others, at the roomiest places that the layer leaves, and the likeliest of a few sorts of attack on the inhibitor. For each, the precursor was lowered into the layer from up to 32 starts, held with its bonds half made, and annealed. The lowest structures were climbed to saddles, or scanned along those bonds. Where the top was low, the precursor was also drawn back out by stages, to look for a higher point on its way in. DFT then converged the best path's top and its products, but didn't follow the path between them. A saddle has a negative curvature in DFT along the reacting bonds, and may have soft unstable motions besides. Where none was reached, the top is a structure that springs held, without the springs' energy, which can lie above or below the true saddle. Where the way in has a top too, the values are for the one whose free energy at 500 K is estimated to be higher, and each rate takes whichever is higher by its own method and temperature. A second learned potential also annealed some of the best structures, and its structure is used where DFT found that clearly lower. A lower pose or path, or another reaction altogether, may exist.", "warnings": "The optimiser's points go through the program's interface for dynamics, which can warn of a trajectory's energy whenever the search jumps to an unrelated structure. A real change of electronic state at a given structure shows against its single point, and is then listed as a doubt.", "states": "All of these are r²SCAN+rVV10's, unless a key names another method. An atom's number is its place in the cell, and a bonded neighbour is any atom within about 1.3 times the sum of the covalent radii, which at a saddle can be a mere contact. Energies count from the surface before the step, with any arriving gas far away. Atoms' moments are Hirshfeld's. The dipole is the whole cell's, and is positive where its positive end is on top. The room above a site is the mean distance to the inhibitors' nearest heavy atom from points 1.5, 3 and 4.5 Å above it, each counted up to 6 Å. Positions are those of the precursor and the atoms that hold it, with the vacuum along +z.", "rates": "Rates are by transition-state theory, from each named method's energies on r²SCAN+rVV10's structures, with a value for each temperature. The spread is the range of the methods' logarithms. rev-vdW-DF2 and optB88-vdW are close kin, so their agreement shows little. Gases are ideal, with their translation, rigid rotation, symmetry number and spin. Vibrations from the clean face are r²SCAN+rVV10's harmonic ones for the same sort of state without the inhibitor, so they leave out any entropy that crowding takes. Estimated vibrations come from a rule of ours, which turns a gas's rigid motions into soft vibrations and is fitted to calculated ones, so their prefactors are only typical ones. On 919 calculated states, most of them outside that fit, it misses the free energy's thermal part by 12% on average (about 13-fold in a rate at 280 °C), and by far more with bulky ligands, so it's shifted to match a like calculated state where there is one. Every site is taken to cover 0.2 nm², to match the calculated one, to ignore its neighbours and to trap each molecule that strikes it while it's empty. Desorption follows from that by detailed balance. “At once” marks a constant over kT/h, about 10¹³ s⁻¹, where this theory fails and no spread is given. A reaction's rate is how fast an unreacted site is converted for good, if that were its only reaction. A product can fall back until its by-product leaves, or until a further step uses it up, which is assumed to take a second. Only the time that a site spends unreacted is counted, so a rate can exceed that step's. The rate includes the wait for a molecule, so it can't exceed the collisions, and methods that all reach that limit may still differ on the barrier. Tunnelling, other conformers and a weakly bound molecule's free gliding are left out, so the spread isn't the whole error. These are single steps on an ideal face, and not rates of growth."}, "known_errors": ["This method's transition states missed our check against measurements: r²SCAN+rVV10 put 18 of 19, mostly of small molecules on silicon and metals, lower against the gas than experiments do, and was off by 0.38 eV on average (76% of their mean size, or 3.7 decades in a rate at 250 °C), and rev-vdW-DF2 by 0.30 eV (59%). A second check judged r²SCAN+rVV10's mean errors by pass marks that we fixed beforehand. Its measurements are mostly of small molecules, and its desorptions mostly of weakly bound ones, near 200 K. The 55 free-energy barriers to desorption from metals were 22% off, mostly too high, which passes, but is no better than guessing one value for all (rev-vdW-DF2 was 30% off, mostly too low, and misses). Without Au and Ag r²SCAN+rVV10's error is 32%, which would miss. The 31 on bare oxides and graphite were 18% off, which passes (rev-vdW-DF2 was 29% off, and misses). The 20 prefactors of desorption were 1.5 decades off, mostly too high, which only just passes, but is no better than guessing one value for all. The 16 free-energy barriers to a first reaction on metals were 26% off, mostly too low, which misses (rev-vdW-DF2 was 26% off, mostly too low, and misses). The 14 free-energy barriers to a layer's decomposition on metals were 51% off, mostly too high, which misses, and is no better than guessing one value for all (rev-vdW-DF2 was 50% off, and misses). The worst was four times too high, in a perfect layer that left its fragments no free site, and 3 more layers gave no value. The 10 chances that a precursor reacts at a collision were 4.2 decades off, too high in 8, which misses, and is no better than guessing one value for all (rev-vdW-DF2 was 4.0 decades off, too high in 8, and misses). About half of those references are our estimates from the dose that saturates a face, whereas the calculation is for its best site. The 12 chances that H₂ or CH₄ reacts at a collision with a metal were 1.6 decades off, too high in 12, which passes (rev-vdW-DF2 was 1.0 decades off, too high in 10, and passes). The 43 full layers' densities were 27% off, which misses. On metals the outcome was right for 42 of 43 molecules that react on heating, and 18 of 27 that leave whole, which misses. Another 5 of its slowest cases hadn't ended. No rate was checked for a precursor of Mo, Ru or Hf, on a native oxide, or for any precursor on a layer.", "The layer is one packing in a small periodic cell, on an ideal slab, and a missing molecule repeats in every cell. A real layer has a range of gaps, and boundaries and dirt, and can spread aside to make room. A co-reactant can also change it, as by hydrolysing a silane's remaining ligands. So these numbers don't say whether a real film grows. No barrier in a layer has been checked against a measurement.", "Forty cases on layers were searched again, from another seed and with twice the effort. In r²SCAN+rVV10, 76 bound states moved by 0.06 eV on average (5% of the binding), and three were lower by 0.2 to 0.9 eV. 126 reactions' tops moved by 0.15 eV (13% of their mean distance from the gas's level): 12 were lower by 0.2 to 1.3 eV, and 14 higher by 0.2 to 1.0. So the fastest rate at 250 °C moved over a hundredfold on 17 of 75 faces. Both searches share their potentials and their rules for sites, and can miss the same path.", "Outside the rates, energies are electronic ones, extrapolated to no smearing, with no zero-point, thermal or entropy terms and no spin–orbit coupling. They hold for this slab and coverage, and the slab's size wasn't varied for this case.", "These are calculated steps on ideal slabs, and no forecast of whether or where a film grows, even where the methods agree. A rule that we built on such steps called 22 of 50 published cases of selective deposition rightly (44%), where always saying “no selectivity” gets 25."], "on_the_full_layer": {"the_layer_alone": {"room_above_the_roomiest_site_Å": 2.8, "work_function_eV": 3.11, "dipole_e_Å": 1.47}, "binding": {"doubts": ["Some of these results are doubtful; see the notes after them."], "value": {"quantity": "adsorption energy of the whole precursor, which is negative where it binds", "eV": {"r²SCAN+rVV10": -1.83, "optB88-vdW": -1.68, "rev-vdW-DF2": -1.45}, "agreement": "The slab's 3 methods with dispersion agree on the sign, and span 0.38 eV, or 21% of r²SCAN+rVV10's value."}, "held_by": "the charge that it has traded with the surface, with hydrogen bonding of its F to an inhibitor's H", "shortest_distances_Å": {"its F to an inhibitor's H": 1.81}, "height_of_its_Mo_above_the_undisturbed_layer's_highest_heavy_atom_Å": 2.9, "bader_charge_of_the_bound_molecule_e": -0.89, "notes": ["optB88-vdW's values are less sure, since the program warned of the bound precursor (density in vacuum).", "rev-vdW-DF2's values are less sure, since the program warned of the bound precursor (density in vacuum)."], "notes_on_the_results": {"doubts": ["The bound precursor is partly or wholly an ion, with no bond to the face or the layer. Such ions repel, so this binding holds only for about one to a cell, and doesn't show that they would fill the sites. No hybrid checked that transfer of charge, which semilocal functionals tend to overstate."]}}, "reactions": [{"sort": "scission of its Mo–F bond", "equation": "MoOF₄ → MoOF₃* + F*", "outcome": "DFT converged a saddle, which in the learned potential leads from the whole precursor to the products. The top of the way in is no saddle, but a structure with the whole precursor held where its way in between the inhibitors was hardest in the learned potential.", "doubts": ["Some of these results are doubtful; see the notes after them."], "values": [{"quantity": "energy of the saddle, from the layer and the gas apart", "eV": {"r²SCAN+rVV10": -0.62, "optB88-vdW": -0.48, "rev-vdW-DF2": -0.13}, "agreement": "The slab's 3 methods with dispersion agree on the sign, and span 0.49 eV, or 79% of r²SCAN+rVV10's value."}, {"quantity": "barrier, from the bound precursor to the saddle", "eV": {"r²SCAN+rVV10": 1.21, "optB88-vdW": 1.2, "rev-vdW-DF2": 1.33}, "agreement": "The slab's 3 methods with dispersion span 0.13 eV, or 11% of r²SCAN+rVV10's value."}, {"quantity": "reaction energy with all the products on the surface, from the layer and the gas apart", "eV": {"r²SCAN+rVV10": -1.64, "optB88-vdW": -1.51, "rev-vdW-DF2": -1.08}, "agreement": "The slab's 3 methods with dispersion agree on the sign, and span 0.56 eV, or 34% of r²SCAN+rVV10's value."}], "states": [{"state": "the top of the way in", "energy_eV": -2.1, "height_of_its_Mo_above_the_undisturbed_layer's_highest_heavy_atom_Å": 0.4}, {"state": "the reaction's top", "energy_eV": -0.62, "lengths_Å": {"Mo141–F144": 2.42, "Mo141–Mo80": 3.0, "F144–Mo81": 2.44}, "height_of_its_Mo_above_the_undisturbed_layer's_highest_heavy_atom_Å": 0.1, "bonded_neighbours_Å": {"Mo80": "O142 2.05, F144 2.18, 11 Mo at 2.63 to 3.31", "Mo81": "N115 2.21, F144 2.44, 10 Mo at 2.63 to 3.26", "Mo141": "F145 1.92, F143 1.98, F146 2.07, F144 2.42, O142 1.99, C134 2.16, N128 2.39, Mo74 2.66, Mo80 3.00, Mo85 3.05", "F144": "Mo80 2.18, Mo141 2.42, Mo81 2.44"}, "bader_charges_e": {"Mo80": 0.54, "Mo81": 0.45, "Mo141": 2.04, "F144": -0.74}, "moments_muB": {"cell": 0.33, "Mo80": -0.01, "Mo81": 0.0, "Mo141": 0.34, "F144": 0.0}, "work_function_eV": 3.87, "dipole_e_Å": 0.81}, {"state": "the products on the surface", "energy_eV": -1.64, "lengths_Å": {"Mo141–F144": 4.26, "Mo141–Mo80": 4.09, "F144–Mo81": 2.15}, "height_of_its_Mo_above_the_undisturbed_layer's_highest_heavy_atom_Å": 0.1, "bonded_neighbours_Å": {"Mo80": "F144 2.09, O142 2.21, 10 Mo at 2.66 to 3.27", "Mo81": "F144 2.15, N115 2.20, 10 Mo at 2.66 to 3.26", "Mo141": "F145 1.89, F143 1.97, F146 2.00, N128 2.10, O142 2.13, Mo74 2.49, Mo73 3.38", "F144": "Mo80 2.09, Mo81 2.15"}, "bader_charges_e": {"Mo80": 0.52, "Mo81": 0.52, "Mo141": 1.98, "F144": -0.73}, "work_function_eV": 3.79, "dipole_e_Å": 0.89}], "positions_Å": {"the reaction's top": "Mo70 3.53 5.99 12.54; Mo74 0.60 5.43 12.86; Mo80 3.05 3.22 12.67; Mo81 2.70 0.61 12.79; Mo141 1.51 4.22 15.04; O142 3.11 4.77 14.00; F143 0.44 4.48 16.68; F144 2.83 2.24 14.60; F145 2.94 4.29 16.31; F146 1.08 6.23 14.84"}, "notes_on_the_results": {"doubts": ["The search moved inhibitors by up to 2.4 Å across the face, and the energies include that. No barrier to those moves was calculated, so the layer may block more than this shows.", "The springs bear a force of up to 0.9 eV/Å in the top of the way in, so it may lie some tenths of an eV from a true saddle."]}}, {"sort": "scission of its Mo–O bond", "equation": "MoOF₄ → MoF₄* + O*", "outcome": "DFT converged a saddle. On the way in between the inhibitors, the potential found no hump that lay above both its own top of the reaction and a level 1.1 eV under the gas.", "doubts": ["Some of these results are doubtful; see the notes after them."], "values": [{"quantity": "energy of the saddle, from the layer and the gas apart", "eV": {"r²SCAN+rVV10": -0.75, "optB88-vdW": -0.44, "rev-vdW-DF2": -0.22}, "agreement": "The slab's 3 methods with dispersion agree on the sign, and span 0.53 eV, or 71% of r²SCAN+rVV10's value."}, {"quantity": "barrier, from the bound precursor to the saddle", "eV": {"r²SCAN+rVV10": 1.08, "optB88-vdW": 1.24, "rev-vdW-DF2": 1.24}, "agreement": "The slab's 3 methods with dispersion span 0.16 eV, or 15% of r²SCAN+rVV10's value."}, {"quantity": "that top less the same reaction's on the clean face, each from its own reactants apart, in its own cell and at its own best site, which needn't be the same one", "eV": {"r²SCAN+rVV10": 3.33, "optB88-vdW": 3.12, "rev-vdW-DF2": 3.26}, "agreement": "The slab's 3 methods with dispersion agree on the sign, and span 0.21 eV, or 6% of r²SCAN+rVV10's value."}, {"quantity": "reaction energy with all the products on the surface, from the layer and the gas apart", "eV": {"r²SCAN+rVV10": -1.55, "optB88-vdW": -1.17, "rev-vdW-DF2": -0.91}, "agreement": "The slab's 3 methods with dispersion agree on the sign, and span 0.64 eV, or 41% of r²SCAN+rVV10's value."}], "states": [{"state": "the reaction's top", "energy_eV": -0.75, "lengths_Å": {"Mo141–O142": 2.07, "O142–Mo74": 2.93}, "height_of_its_Mo_above_the_undisturbed_layer's_highest_heavy_atom_Å": 1.3, "bonded_neighbours_Å": {"Mo74": "N128 2.30, 10 Mo at 2.64 to 3.21", "Mo141": "F145 1.87, F143 1.93, F144 1.94, F146 1.96, O142 2.07, C134 2.29", "O142": "Mo80 2.04, Mo141 2.07, Mo70 2.25"}, "bader_charges_e": {"Mo74": 0.34, "Mo141": 2.46, "O142": -1.17}, "moments_muB": {"cell": 1.75, "Mo74": 0.0, "Mo141": 1.4, "O142": -0.01}, "work_function_eV": 4.57, "dipole_e_Å": 0.23}, {"state": "the products on the surface", "energy_eV": -1.55, "lengths_Å": {"Mo141–O142": 3.75, "O142–Mo74": 2.07}, "height_of_its_Mo_above_the_undisturbed_layer's_highest_heavy_atom_Å": 1.9, "bonded_neighbours_Å": {"Mo74": "O142 2.07, N128 2.29, 10 Mo at 2.62 to 3.27", "Mo141": "F145 1.90, F144 1.92, F143 1.93, F146 1.94, C134 2.15", "O142": "Mo80 1.95, Mo70 2.07, Mo74 2.07"}, "bader_charges_e": {"Mo74": 0.6, "Mo141": 2.26, "O142": -1.12}, "moments_muB": {"cell": 1.96, "Mo74": 0.0, "Mo141": 1.63, "O142": 0.0}, "work_function_eV": 4.12, "dipole_e_Å": 0.6}], "notes_on_the_results": {"doubts": ["Its saddle wasn't followed down to the reactants and the products."]}}, {"sort": "an attack at the inhibitor's own N–H", "equation": "[C₆H₅N]H* + MoOF₄ → [C₆H₅N]MoOF₃* + HF", "outcome": "DFT converged a saddle, which in the learned potential leads from the whole precursor to the products. On the way in between the inhibitors, the potential found no hump that lay above both its own top of the reaction and a level 1.1 eV under the gas.", "values": [{"quantity": "energy of the saddle, from the layer and the gas apart", "eV": {"r²SCAN+rVV10": 0.05, "optB88-vdW": 0.29, "rev-vdW-DF2": 0.46}, "agreement": "The slab's 3 methods with dispersion agree on the sign, and span 0.41 eV, about a value near zero."}, {"quantity": "barrier, from the bound precursor to the saddle", "eV": {"r²SCAN+rVV10": 1.89, "optB88-vdW": 1.97, "rev-vdW-DF2": 1.91}, "agreement": "The slab's 3 methods with dispersion span 0.08 eV, or 4% of r²SCAN+rVV10's value."}, {"quantity": "reaction energy with all the products on the surface, from the layer and the gas apart", "eV": {"r²SCAN+rVV10": -1.01, "optB88-vdW": -0.96, "rev-vdW-DF2": -0.8}, "agreement": "The slab's 3 methods with dispersion agree on the sign, and span 0.21 eV, or 21% of r²SCAN+rVV10's value."}, {"quantity": "reaction energy with its last product in the gas, from the layer and the gas apart", "eV": {"r²SCAN+rVV10": -0.31, "optB88-vdW": -0.28, "rev-vdW-DF2": -0.17}, "agreement": "The slab's 3 methods with dispersion agree on the sign, and span 0.14 eV, or 45% of r²SCAN+rVV10's value."}], "states": [{"state": "the reaction's top", "energy_eV": 0.05, "lengths_Å": {"H135–F143": 1.01, "Mo141–N128": 2.19, "N128–H135": 1.51, "Mo141–F143": 2.9}, "height_of_its_Mo_above_the_undisturbed_layer's_highest_heavy_atom_Å": 2.1, "bonded_neighbours_Å": {"N128": "C129 1.41, Mo79 2.14, Mo141 2.19", "H135": "F143 1.01", "Mo141": "O142 1.66, F145 1.89, F144 1.91, F146 1.97, N128 2.19", "F143": "H135 1.01"}, "bader_charges_e": {"N128": -1.31, "H135": 0.66, "Mo141": 2.55, "F143": -0.77}, "moments_muB": {"cell": 0.96, "N128": 0.0, "H135": 0.0, "Mo141": 0.81, "F143": 0.0}, "work_function_eV": 4.85, "dipole_e_Å": -0.01}, {"state": "the products on the surface", "energy_eV": -1.01, "lengths_Å": {"H135–F143": 0.96, "Mo141–N128": 1.91, "N128–H135": 3.96, "Mo141–F143": 4.22}, "height_of_its_Mo_above_the_undisturbed_layer's_highest_heavy_atom_Å": 1.8, "bonded_neighbours_Å": {"N128": "C129 1.44, Mo141 1.91, Mo79 2.14", "H135": "F143 0.96", "Mo141": "O142 1.67, F145 1.88, F146 1.92, F144 2.00, N128 1.91, C129 2.60", "F143": "H135 0.96"}, "bader_charges_e": {"N128": -1.18, "H135": 0.75, "Mo141": 2.65, "F143": -0.79}, "work_function_eV": 4.49, "dipole_e_Å": 0.29}, {"state": "the surface without what leaves", "energy_eV": -0.31, "lengths_Å": {"Mo141–N128": 1.91}, "height_of_its_Mo_above_the_undisturbed_layer's_highest_heavy_atom_Å": 1.8, "bonded_neighbours_Å": {"N128": "C129 1.44, Mo141 1.91, Mo79 2.14", "Mo141": "O142 1.68, F145 1.88, F146 1.92, F144 1.93, N128 1.91, C129 2.62"}, "bader_charges_e": {"N128": -1.19, "Mo141": 2.69}, "work_function_eV": 4.43, "dipole_e_Å": 0.35}]}], "note_on_the_rates": "They have each molecule wait as the bound ion, whose coverage isn't known. For the gas meeting an empty site, which is an upper limit, the fastest has a log10 rate of 1.8 per site per second at 250 °C in r²SCAN+rVV10.", "rates": {"celsius": [250, 400, 550], "gas_pressure_Pa": 10, "log10_collisions_with_a_site_per_second": [4.2, 4.2, 4.1], "the_whole_molecule": {"vibrations": "estimated", "entropy_of_adsorption_J_per_mol_K_at_400_C_and_1_bar": -153, "desorption": {"log10_prefactor_per_second_at_400_C": 15.9, "arrhenius_activation_energy_eV_at_400_C": {"r²SCAN+rVV10": 1.68, "rev-vdW-DF2": 1.31, "optB88-vdW": 1.54}, "log10_rate_constant_per_second": {"r²SCAN+rVV10": [-0.4, 3.3, 5.6], "rev-vdW-DF2": [3.3, 6.1, 7.9], "optB88-vdW": [1.1, 4.4, 6.5], "spread": [3.7, 2.8, 2.3]}}, "log10_share_of_sites_taken_if_it_did_not_react": {"r²SCAN+rVV10": [0.0, -0.1, -1.5], "rev-vdW-DF2": [0.0, -2.0, -3.8], "optB88-vdW": [0.0, -0.4, -2.4], "spread": [0.0, 1.9, 2.3]}}, "reactions": [{"equation": "MoOF₄ → MoOF₃* + F*", "note": "By r²SCAN+rVV10 at 250 °C its product mostly falls back, so its rate rests on the assumed further step, and would be higher if that is quicker.", "vibrations": "from the clean face and estimated", "over_its_transition_state_from_the_bound_molecule": {"log10_prefactor_per_second_at_400_C": 12.0, "arrhenius_activation_energy_eV_at_400_C": {"r²SCAN+rVV10": 1.24, "rev-vdW-DF2": 1.35, "optB88-vdW": 1.23}, "log10_rate_constant_per_second": {"r²SCAN+rVV10": [0.1, 2.7, 4.4], "rev-vdW-DF2": [-1.0, 1.8, 3.7], "optB88-vdW": [0.1, 2.8, 4.5], "spread": [1.1, 1.0, 0.8]}}, "log10_reverse_rate_constant_per_second": {"r²SCAN+rVV10": [2.8, 5.2, 6.6], "rev-vdW-DF2": [3.6, 5.7, 7.1], "optB88-vdW": [2.8, 5.1, 6.6], "spread": [0.8, 0.6, 0.5]}, "log10_rate_of_first_reaching_its_product_per_site_per_second": {"r²SCAN+rVV10": [0.1, 2.6, 2.9], "rev-vdW-DF2": [-1.1, -0.1, -0.1], "optB88-vdW": [0.1, 2.3, 2.1], "spread": [1.2, 2.7, 3.0]}, "log10_rate_per_site_per_second_if_it_were_the_only_reaction": {"r²SCAN+rVV10": [-2.8, -2.5, -3.7], "rev-vdW-DF2": [-4.6, -5.8, -7.1], "optB88-vdW": [-2.6, -2.8, -4.5], "spread": [2.0, 3.3, 3.4]}}, {"equation": "MoOF₄ → MoF₄* + O*", "note": "By r²SCAN+rVV10 at 250 °C its product mostly falls back, so its rate rests on the assumed further step, and would be higher if that is quicker.", "vibrations": "estimated", "over_its_transition_state_from_the_bound_molecule": {"log10_prefactor_per_second_at_400_C": 12.0, "log10_rate_constant_per_second": {"r²SCAN+rVV10": [1.3, 3.7, 5.2], "rev-vdW-DF2": [-0.2, 2.5, 4.2], "optB88-vdW": [-0.2, 2.5, 4.2], "spread": [1.5, 1.2, 1.0]}}, "log10_rate_per_site_per_second_if_it_were_the_only_reaction": {"r²SCAN+rVV10": [-3.7, -3.2, -4.3], "rev-vdW-DF2": [-6.3, -7.1, -8.2], "optB88-vdW": [-5.9, -5.3, -6.6], "spread": [2.6, 3.9, 3.9]}}, {"equation": "[C₆H₅N]H* + MoOF₄ → [C₆H₅N]MoOF₃* + HF, where the inhibitor's group is in square brackets", "vibrations": "estimated", "over_its_transition_state_from_the_bound_molecule": {"log10_prefactor_per_second_at_400_C": 12.0, "arrhenius_activation_energy_eV_at_400_C": {"r²SCAN+rVV10": 1.86, "rev-vdW-DF2": 1.89, "optB88-vdW": 1.94}, "log10_rate_constant_per_second": {"r²SCAN+rVV10": [-5.9, -1.9, 0.6], "rev-vdW-DF2": [-6.2, -2.2, 0.4], "optB88-vdW": [-6.7, -2.6, 0.1], "spread": [0.8, 0.7, 0.5]}}, "log10_reverse_rate_constant_per_second": {"r²SCAN+rVV10": [2.5, 4.9, 6.4], "rev-vdW-DF2": [0.7, 3.5, 5.3], "optB88-vdW": [0.8, 3.5, 5.3], "spread": [1.8, 1.4, 1.1]}, "desorption_of_its_by_product": {"log10_prefactor_per_second_at_400_C": 15.5, "arrhenius_activation_energy_eV_at_400_C": {"r²SCAN+rVV10": 0.57, "rev-vdW-DF2": 0.49, "optB88-vdW": 0.54}, "log10_rate_constant_per_second": {"r²SCAN+rVV10": [10.0, 11.2, 12.0], "rev-vdW-DF2": [10.7, 11.8, 12.5], "optB88-vdW": [10.2, 11.4, 12.1], "spread": [0.7, 0.6, 0.5]}}, "log10_chance_that_a_colliding_molecule_reacts_before_it_leaves": {"r²SCAN+rVV10": [-5.6, -5.3, -5.0], "rev-vdW-DF2": [-9.5, -8.3, -7.5], "optB88-vdW": [-7.8, -7.0, -6.4], "spread": [3.9, 3.0, 2.5]}, "log10_rate_per_site_per_second_if_it_were_the_only_reaction": {"r²SCAN+rVV10": [-5.9, -2.0, -0.9], "rev-vdW-DF2": [-6.2, -4.1, -3.3], "optB88-vdW": [-6.7, -3.0, -2.3], "spread": [0.8, 2.1, 2.4]}}]}}, "on_the_layer_with_one_molecule_missing": {"the_layer_alone": {"room_above_the_roomiest_site_Å": 3.7, "work_function_eV": 3.27, "dipole_e_Å": 1.34}, "binding": {"value": {"quantity": "adsorption energy of the whole precursor, which is negative where it binds", "eV": {"r²SCAN+rVV10": -4.89, "optB88-vdW": -4.36, "rev-vdW-DF2": -4.25}, "agreement": "The slab's 3 methods with dispersion agree on the sign, and span 0.64 eV, or 13% of r²SCAN+rVV10's value."}, "held_by": "bonding of its Mo to the face's Mo, bonding of its O to the face's Mo, bonding of its F to the face's Mo and hydrogen bonding of its F to an inhibitor's H", "shortest_distances_Å": {"its O to the face's Mo": 2.08, "its Mo to the face's Mo": 2.58}, "height_of_its_Mo_above_the_undisturbed_layer's_highest_heavy_atom_Å": -0.1, "bader_charge_of_the_bound_molecule_e": -2.15}, "reactions": [{"sort": "scission of its Mo–F bond", "equation": "MoOF₄ → MoOF₃* + F*"}, {"sort": "the reaction of a pose as DFT relaxed it", "equation": "MoOF₄ → its products* (Mo–F parted)", "outcome": "A pose that the learned potential had reached from the gas, with springs keeping the precursor whole, reacted as DFT relaxed it. No barrier before that pose was searched for.", "values": [{"quantity": "reaction energy with all the products on the surface, from the layer and the gas apart", "eV": {"r²SCAN+rVV10": -4.84, "optB88-vdW": -4.35, "rev-vdW-DF2": -4.2}, "agreement": "The slab's 3 methods with dispersion agree on the sign, and span 0.64 eV, or 13% of r²SCAN+rVV10's value."}], "states": [{"state": "the products on the surface", "energy_eV": -4.84, "height_of_its_Mo_above_the_undisturbed_layer's_highest_heavy_atom_Å": -0.1, "bonded_neighbours_Å": {"Mo128": "O129 1.83, F133 1.89, F131 2.05, F132 2.08, Mo82 2.49, Mo77 2.79, Mo78 2.96"}, "bader_charges_e": {"Mo128": 1.64}, "work_function_eV": 3.71, "dipole_e_Å": 0.95}]}], "not_searched": ["No further reaction was searched, since in the learned potential the precursor reacts freely with the face itself."], "note_on_the_rates": "The bound precursor hardly leaves at these temperatures, so its metal is taken up however slowly it then reacts.", "rates": {"celsius": [250, 400, 550], "gas_pressure_Pa": 10, "log10_collisions_with_a_site_per_second": [4.2, 4.2, 4.1], "the_whole_molecule": {"vibrations": "estimated", "entropy_of_adsorption_J_per_mol_K_at_400_C_and_1_bar": -177, "desorption": {"log10_prefactor_per_second_at_400_C": 17.2, "arrhenius_activation_energy_eV_at_400_C": {"r²SCAN+rVV10": 4.77, "rev-vdW-DF2": 4.13, "optB88-vdW": 4.25}, "log10_rate_constant_per_second": {"r²SCAN+rVV10": [-28.8, -18.5, -12.0], "rev-vdW-DF2": [-22.7, -13.8, -8.1], "optB88-vdW": [-23.8, -14.6, -8.8], "spread": [6.1, 4.7, 3.9]}}, "log10_share_of_sites_taken_if_it_did_not_react": {"r²SCAN+rVV10": [0.0, 0.0, 0.0], "rev-vdW-DF2": [0.0, 0.0, 0.0], "optB88-vdW": [0.0, 0.0, 0.0], "spread": [0.0, 0.0, 0.0]}}, "reactions": [{"equation": "MoOF₄ → MoOF₃* + F*"}, {"equation": "MoOF₄ → its products* (Mo–F parted)", "note": "No barrier was found on the path to its product. By r²SCAN+rVV10 at 250 °C its product mostly falls back, so its rate rests on the assumed further step, and would be higher if that is quicker.", "vibrations": "estimated", "log10_rate_per_site_per_second_if_it_were_the_only_reaction": {"r²SCAN+rVV10": [-0.4, -0.3, -0.3], "rev-vdW-DF2": [-0.5, -0.4, -0.3], "optB88-vdW": [-0.1, -0.1, -0.1], "spread": [0.4, 0.3, 0.2]}}]}}, "run_times": ["annealing of the layer with the learned potential PET-MAD and D3(BJ), 2 runs (127 to 140 atoms): 355 to 423 s each on 16 vCPUs (AMD EPYC).", "search for the precursor's poses on the layer with the learned potential PET-MAD and D3(BJ), 2 runs (133 to 146 atoms): 588 to 666 s each on 16 vCPUs (AMD EPYC).", "search for the precursor's reaction in the layer with the learned potential PET-MAD and D3(BJ), 4 runs (133 to 146 atoms): 1,578 to 2,792 s each on 16 vCPUs (AMD EPYC, Intel Xeon).", "r²SCAN+rVV10 relaxation of a molecule in the DFT code, with the learned potential PET-MAD choosing the steps, 2 runs (2 to 6 atoms): 30 s each on 8 vCPUs (AMD EPYC).", "r²SCAN+rVV10 single point of a molecule in the DFT code, with a search for lower electronic states, 2 runs (2 to 6 atoms): 26 to 47 s each on 8 vCPUs (AMD EPYC).", "r²SCAN+rVV10 relaxation, with the learned potential PET-MAD choosing the steps, 14 runs (127 to 146 atoms): 95 to 2,382 s each on 16 vCPUs (AMD EPYC, Intel Xeon).", "anneals by molecular dynamics, and relaxations with a learned potential, and not DFT, 8 runs (133 to 146 atoms): 123 to 259 s each on one shared H100.", "r²SCAN+rVV10 single point, with a search for lower electronic states, 15 runs (127 to 146 atoms): 1,039 to 6,190 s each on 16 vCPUs (AMD EPYC, Intel Xeon).", "r²SCAN+rVV10 relaxation, with the learned potential PET-MAD choosing the steps, 3 runs (133 to 146 atoms): 917 to 5,360 s each on 32 vCPUs (Intel Xeon).", "r²SCAN+rVV10 single point, with a search for lower electronic states, 6 runs (133 to 146 atoms): 499 to 1,550 s each on 32 vCPUs (AMD EPYC, Intel Xeon).", "r²SCAN+rVV10 search for a saddle in the DFT code, with the learned potential PET-MAD choosing the steps, 7 runs (133 to 146 atoms): 737 to 1,763 s each on 16 vCPUs (AMD EPYC, Intel Xeon).", "r²SCAN+rVV10 held relaxation, with the learned potential PET-MAD choosing the steps (146 atoms): 3,214 s on 16 vCPUs (Intel Xeon).", "r²SCAN+rVV10 held relaxation, with the learned potential PET-MAD choosing the steps (146 atoms): 576 s on 32 vCPUs (AMD EPYC).", "r²SCAN+rVV10 search for a saddle in the DFT code, with the learned potential PET-MAD choosing the steps, 2 runs (146 atoms): 973 to 1,931 s each on 32 vCPUs (AMD EPYC).", "rev-vdW-DF2 single point, with a search for lower electronic states, 8 runs (127 to 146 atoms): 470 to 2,817 s each on 16 vCPUs (AMD EPYC, Intel Xeon).", "optB88-vdW single point, with a search for lower electronic states, 8 runs (127 to 146 atoms): 449 to 879 s each on 16 vCPUs (AMD EPYC, Intel Xeon).", "rev-vdW-DF2 single point of a molecule in the DFT code, with a search for lower electronic states, 2 runs (2 to 6 atoms): 18 to 29 s each on 8 vCPUs (AMD EPYC).", "optB88-vdW single point of a molecule in the DFT code, with a search for lower electronic states, 2 runs (2 to 6 atoms): 21 to 25 s each on 8 vCPUs (AMD EPYC).", "rev-vdW-DF2 single point, with a search for lower electronic states, 7 runs (133 to 146 atoms): 233 to 891 s each on 32 vCPUs (AMD EPYC, Intel Xeon).", "optB88-vdW single point, with a search for lower electronic states, 7 runs (133 to 146 atoms): 263 to 717 s each on 32 vCPUs (AMD EPYC, Intel Xeon)."]}